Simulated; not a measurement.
{"series": "on bare GaN(10-10): MMe₃ dissociates at its bond to Me", "what_changes": "the central atom M", "about": "These values are gathered from the members' own records, and the series may have further members that aren't given here. A pair of members is compared in the methods that have both. The methods disagree on it if two put it in opposite orders, each by more than any stated margin, and it's otherwise too close to tell if one is within that margin. Signs are counted likewise. A percentage is null where the mean size is within the margin. Agreement between methods doesn't show that they're right.", "quantities": [{"quantity": "the adsorption energy, in eV", "methods_and_checks": ["Plane-wave PAW DFT on slabs in VASP 6.6.1, with no zero-point terms. A learned potential proposed the structures, r²SCAN+rVV10 converged them, and any other method is a single point on those. This sort of step missed our check against measurements. Against 2 measured activation energies of water's and methanol's sticking on Si(001), with zero-point terms added, r²SCAN+rVV10 was off by 0.45 eV on average (123% of their mean size), and too low in each. On the same structures the error was 0.27 eV (74%) in HSE06-D3(BJ), 0.33 eV (92%) in rev-vdW-DF2, 0.15 eV (40%) in RPBE. An apparent activation energy of sticking is only a rough measure of the saddle's energy from the gas. No precursor was checked. These checks, and any counts of repeated searches, are from calculations in our DFT code, another code. On our DFT code's structures for 81 cases, VASP's barriers and energies differed from that code's by a mean 0.016 eV in r²SCAN+rVV10 (1.4% of their mean size), by 0.009 eV or less in HSE06-D3(BJ) and RPBE (under 1%), and by 0.031 eV in rev-vdW-DF2 (3%). In the 38 quickest of 64 cases that were repeated whole, r²SCAN+rVV10's values differed by a median 0.013 eV (1%). But three of those searches ended with another path or site, and had values up to fourfold, or 1.5 eV, apart. RPBE has no dispersion term, so can put a state that dispersion binds, as it does a large adsorbed molecule, far too high. The methods' agreement is therefore also counted without it."], "members": [{"member": "Al (monomer)", "note": "Its own record lists a doubt. A deeper minimum, in which a bond had already parted, isn't counted.", "r²SCAN+rVV10": -2.17, "HSE06-D3(BJ)": -2.29, "rev-vdW-DF2": -1.83, "RPBE": -0.59}, {"member": "In", "note": "Its own record lists a doubt. A deeper minimum, in which a bond had already parted, isn't counted.", "r²SCAN+rVV10": -1.84, "HSE06-D3(BJ)": -1.94, "rev-vdW-DF2": -1.5, "RPBE": -0.22}], "agreement": {"margin": 0.03, "all methods but RPBE": {"on_each_member's_sign": {"agree": 2, "disagree": 0}, "on_each_pair's_order": {"agree": 1, "disagree": 0}}, "all methods": {"on_each_member's_sign": {"agree": 2, "disagree": 0}, "on_each_pair's_order": {"agree": 1, "disagree": 0}}, "HSE06-D3(BJ) against r²SCAN+rVV10": {"on_each_member's_sign": {"agree": 2, "disagree": 0}, "on_each_pair's_order": {"agree": 1, "disagree": 0}, "mean_difference": -0.11, "mean_absolute_difference_as_percent_of_the_mean_size": 5.5, "mean_absolute_difference_in_changes_between_members_as_percent_of_their_mean_size": 6.1}, "rev-vdW-DF2 against r²SCAN+rVV10": {"on_each_member's_sign": {"agree": 2, "disagree": 0}, "on_each_pair's_order": {"agree": 1, "disagree": 0}, "mean_difference": 0.34, "mean_absolute_difference_as_percent_of_the_mean_size": 17.0, "mean_absolute_difference_in_changes_between_members_as_percent_of_their_mean_size": 0.0}, "RPBE against r²SCAN+rVV10": {"on_each_member's_sign": {"agree": 2, "disagree": 0}, "on_each_pair's_order": {"agree": 1, "disagree": 0}, "mean_difference": 1.6, "mean_absolute_difference_as_percent_of_the_mean_size": 79.8, "mean_absolute_difference_in_changes_between_members_as_percent_of_their_mean_size": 12.1}}}, {"quantity": "the reaction energy, in eV", "methods_and_checks": ["Plane-wave PAW DFT on slabs in VASP 6.6.1, with no zero-point terms. A learned potential proposed the structures, r²SCAN+rVV10 converged them, and any other method is a single point on those. This sort of step missed our check against measurements. Against 2 measured activation energies of water's and methanol's sticking on Si(001), with zero-point terms added, r²SCAN+rVV10 was off by 0.45 eV on average (123% of their mean size), and too low in each. On the same structures the error was 0.27 eV (74%) in HSE06-D3(BJ), 0.33 eV (92%) in rev-vdW-DF2, 0.15 eV (40%) in RPBE. An apparent activation energy of sticking is only a rough measure of the saddle's energy from the gas. No precursor was checked. These checks, and any counts of repeated searches, are from calculations in our DFT code, another code. On our DFT code's structures for 81 cases, VASP's barriers and energies differed from that code's by a mean 0.016 eV in r²SCAN+rVV10 (1.4% of their mean size), by 0.009 eV or less in HSE06-D3(BJ) and RPBE (under 1%), and by 0.031 eV in rev-vdW-DF2 (3%). In the 38 quickest of 64 cases that were repeated whole, r²SCAN+rVV10's values differed by a median 0.013 eV (1%). But three of those searches ended with another path or site, and had values up to fourfold, or 1.5 eV, apart. RPBE has no dispersion term, so can put a state that dispersion binds, as it does a large adsorbed molecule, far too high. The methods' agreement is therefore also counted without it."], "members": [{"member": "Al (monomer)", "note": "Its own record lists a doubt. A deeper minimum, in which a bond had already parted, isn't counted.", "r²SCAN+rVV10": -3.24, "HSE06-D3(BJ)": -3.31, "rev-vdW-DF2": -2.9, "RPBE": -1.69}, {"member": "In", "note": "Its own record lists a doubt. A deeper minimum, in which a bond had already parted, isn't counted.", "r²SCAN+rVV10": -2.81, "HSE06-D3(BJ)": -2.87, "rev-vdW-DF2": -2.45, "RPBE": -1.19}], "agreement": {"margin": 0.03, "all methods but RPBE": {"on_each_member's_sign": {"agree": 2, "disagree": 0}, "on_each_pair's_order": {"agree": 1, "disagree": 0}}, "all methods": {"on_each_member's_sign": {"agree": 2, "disagree": 0}, "on_each_pair's_order": {"agree": 1, "disagree": 0}}, "HSE06-D3(BJ) against r²SCAN+rVV10": {"on_each_member's_sign": {"agree": 2, "disagree": 0}, "on_each_pair's_order": {"agree": 1, "disagree": 0}, "mean_difference": -0.065, "mean_absolute_difference_as_percent_of_the_mean_size": 2.1, "mean_absolute_difference_in_changes_between_members_as_percent_of_their_mean_size": 2.3}, "rev-vdW-DF2 against r²SCAN+rVV10": {"on_each_member's_sign": {"agree": 2, "disagree": 0}, "on_each_pair's_order": {"agree": 1, "disagree": 0}, "mean_difference": 0.35, "mean_absolute_difference_as_percent_of_the_mean_size": 11.6, "mean_absolute_difference_in_changes_between_members_as_percent_of_their_mean_size": 4.7}, "RPBE against r²SCAN+rVV10": {"on_each_member's_sign": {"agree": 2, "disagree": 0}, "on_each_pair's_order": {"agree": 1, "disagree": 0}, "mean_difference": 1.59, "mean_absolute_difference_as_percent_of_the_mean_size": 52.4, "mean_absolute_difference_in_changes_between_members_as_percent_of_their_mean_size": 16.3}}}]}